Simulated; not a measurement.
{"formula": "YCd", "space_group": "Pm-3m", "property": "Bader charges", "method": {"name": "r²SCAN, with Bader's analysis of the density", "program": "our DFT code", "known_error": "In our tests on over 100 crystals, our DFT code's and VASP's mean charges of an element differed by 0.01 e in the median, and by about 0.3 e at most, in perchlorates, where our DFT code's match a calculation with all the electrons."}, "notes": ["A Bader charge is not an oxidation state: in a salt it's usually smaller, and in an alloy it also counts how the atoms share the space.", "Our own script averages the atoms' charges, and gives any maximum of the density on a bond between two like atoms of a non-metal or metalloid to those atoms.", "Electrons between the atoms, as in an electride, count as an atom's unless the density has a maximum there."], "structure": {"cell": {"a": 3.737}, "sites": [["Y", "1a", 0, 0, 0], ["Cd", "1b", 0.5, 0.5, 0.5]], "relaxed_in": "r²SCAN", "starting_structure": "a measured one from the Crystallography Open Database"}, "values": {"mean_charges_e": {"Y": 1.51, "Cd": -1.51}, "mean_basin_volumes_Å3": {"Y": 18.4, "Cd": 33.8}}, "ground_state": {"method": "r²SCAN", "program": "our DFT code", "energy_above_hull_meV_per_atom": 0, "magnetic_order": "none"}, "run_times": {"this_property": ["Our DFT code, r²SCAN single point with Bader charges (2 atoms, 4,394 k-points): 4 s on 4 vCPUs (AMD EPYC)."]}}